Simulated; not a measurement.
{"formula": "LiLa2OsO6", "space_group": "P2_1/c", "property": "Bader charges", "method": {"name": "r²SCAN, with Bader's analysis of the density", "program": "our DFT code", "known_error": "In our tests on over 100 crystals, our DFT code's and VASP's mean charges of an element differed by 0.01 e in the median, and by about 0.3 e at most, in perchlorates, where our DFT code's match a calculation with all the electrons."}, "notes": ["A Bader charge is not an oxidation state: in a salt it's usually smaller, and in an alloy it also counts how the atoms share the space.", "Our own script averages the atoms' charges, and gives any maximum of the density on a bond between two like atoms of a non-metal or metalloid to those atoms.", "The values leave out spin–orbit coupling.", "The remaining notes are on the crystal's structure and ground state.", "With spin–orbit coupling a gap in r²SCAN is usually too narrow, so it needn't be nearer the real one than the gap without.", "The magnetic orders were compared without spin–orbit coupling, which is strong on Os, and can change which is lowest.", "r²SCAN can choose the wrong magnetic order, or give one to a crystal that really has none."], "caution": "The crystal's structure or ground state is in some doubt; see the notes after the results.", "values": {"mean_charges_e": {"Li": 0.91, "La": 2.17, "Os": 2.25, "O": -1.25}, "mean_basin_volumes_Å3": {"Li": 2.9, "La": 17.7, "Os": 10.4, "O": 12.6}}, "structure": {"cell": {"a": 5.562, "b": 5.674, "c": 9.628, "beta": 125.14}, "sites": [["Li", "2a", 0, 0, 0], ["La", "4e", 0.2396, 0.0479, 0.7489], ["Os", "2d", 0.5, 0, 0.5], ["O", "4e", 0.1745, 0.1979, 0.4578], ["O", "4e", 0.2596, 0.7179, 0.455], ["O", "4e", 0.3399, 0.0208, 0.2578]], "relaxed_in": "r²SCAN", "starting_structure": "a calculated one from the Materials Project"}, "ground_state": {"method": "r²SCAN", "program": "our DFT code", "energy_above_hull_meV_per_atom": 0, "magnetic_order": "antiferromagnetic"}, "notes_on_the_results": {"notes": ["The remaining notes are on the crystal's structure and ground state.", "The ground state's band edges weren't searched for again with spin–orbit coupling, so its gap with that may be too wide.", "Without a U, the gap in r²SCAN of a compound with moments on an open d shell can be several times too narrow."]}, "run_times": {"this_property": ["Our DFT code, r²SCAN single point with Bader charges (40 atoms, 96 k-points, spin-polarised): 86 s on 16 vCPUs (AMD EPYC)."]}}